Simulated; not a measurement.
{"formula": "V4GaSn", "space_group": "P4/mmm", "property": "Bader charges", "method": {"name": "r²SCAN, with Bader's analysis of the density", "program": "our DFT code", "known_error": "In our tests on over 100 crystals, our DFT code's and VASP's mean charges of an element differed by 0.01 e in the median, and by about 0.3 e at most, in perchlorates, where our DFT code's match a calculation with all the electrons."}, "notes": ["Sites are numbered by element in the order of the structure's list, and are given only where an element's atoms differ by 0.05 e or more.", "A Bader charge is not an oxidation state: in a salt it's usually smaller, and in an alloy it also counts how the atoms share the space.", "Our own script averages the atoms' charges, and gives any maximum of the density on a bond between two like atoms of a non-metal or metalloid to those atoms.", "Electrons between the atoms, as in an electride, count as an atom's unless the density has a maximum there.", "The values leave out spin–orbit coupling.", "The remaining notes are on the crystal's structure and ground state.", "r²SCAN can give a metal moments that are too large, or that the real one lacks, and can choose the wrong order.", "r²SCAN's large moments on V made several metals' volumes over 5% too large in our tests."], "values": {"mean_charges_e": {"V": 0.37, "Ga": -0.74, "Sn": -0.72}, "charges_of_unlike_sites_e": {"V1": 0.32, "V2": 0.41}, "mean_basin_volumes_Å3": {"V": 13.1, "Ga": 17.4, "Sn": 21.7}}, "structure": {"cell": {"a": 3.249, "c": 8.65}, "sites": [["V", "2g", 0, 0, 0.3108], ["V", "2h", 0.5, 0.5, 0.1662], ["Ga", "1a", 0, 0, 0], ["Sn", "1d", 0.5, 0.5, 0.5]], "relaxed_in": "r²SCAN", "starting_structure": "a calculated one from the Open Quantum Materials Database"}, "ground_state": {"method": "r²SCAN", "program": "our DFT code", "energy_above_hull_meV_per_atom": 34, "magnetic_order": "antiferromagnetic"}, "run_times": {"this_property": ["Our DFT code, r²SCAN single point with Bader charges (6 atoms, 968 k-points, spin-polarised): 86 s on 4 vCPUs (AMD EPYC)."]}}